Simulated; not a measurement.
{"formula": "K2NaInCl4", "space_group": "P2/m", "property": "relaxed structure and formation energy", "method": {"name": "r²SCAN+rVV10", "program": "dft"}, "notes": ["A learned potential took the relaxation's first steps, and DFT finished it. No distortion of lower symmetry was looked for, except any that an order of spins or orbitals brings, so the crystal may be unstable against one.", "The hull is built from a list of measured and predicted phases of these elements, in the same method. Most of those were relaxed by a learned potential and then loosely by DFT, which in a few left the potential's cell as it was.", "A label such as K1 counts that element's sites, in the structure's order.", "The formation energy is relative to bcc K, bcc Na, fcc In and Cl₂ molecules.", "Our list of phases has no other structure of this formula, so none was compared.", "The gap of a halide in r²SCAN+rVV10 is typically 25 to 35% too narrow, by our tests."], "values": {"formation_energy_eV_per_atom": -1.881, "energy_above_hull_meV_per_atom": 68, "cohesive_energy_eV_per_atom": 3.24, "band_gap_eV": 3.3, "gap_is_direct": false, "least_direct_gap_eV": 3.47, "density_g_per_cm3": 2.59, "volume_Å3_per_atom": 28.69, "magnetic_order": "none", "dimensions_of_bonding": 3, "is_polar": false, "nearest_neighbours_Å": {"Na–Cl": 2.9, "K–Cl": 3.03, "In–Cl": 3.1}, "neighbours": {"K1": "6 Cl at 3.03 Å [KCl₆ octahedron, angles 86 to 94°]", "K2": "6 Cl (4 at 3.18 and 2 at 3.22 Å) [KCl₆ octahedron, angles 85 to 95°]", "Na": "6 Cl (2 at 2.90 and 4 at 2.95 Å) [NaCl₆ octahedron, angles 86 to 94°]", "In": "6 Cl (2 at 3.10 and 4 at 3.11 Å) [InCl₆ octahedron, angles 84 to 96°]", "Cl1": "2 Na at 2.95 Å, 3 K (1 at 3.03 and 2 at 3.18 Å) and 1 In at 3.10 Å", "Cl2": "1 Na at 2.90 Å, 3 K (2 at 3.03 and 1 at 3.22 Å) and 2 In at 3.11 Å"}, "lowest_mixture_of_other_formulas": [{"formula": "K3InCl6", "space_group": "P2_1/c", "share_of_atoms": 0.417, "formation_energy_eV_per_atom": -2.017, "structure_is_from": "the Materials Project"}, {"formula": "KCl", "space_group": "Fm-3m", "share_of_atoms": 0.25, "formation_energy_eV_per_atom": -2.288, "structure_is_from": "the Materials Project"}, {"formula": "NaCl", "space_group": "Fm-3m", "share_of_atoms": 0.25, "formation_energy_eV_per_atom": -2.147, "structure_is_from": "the Materials Project"}, {"formula": "In", "share_of_atoms": 0.083}], "energy_above_that_mixture_meV_per_atom": 68}, "structure": {"cell": {"a": 7.388, "b": 4.309, "c": 7.63, "beta": 109.12}, "sites": [["K", "1a", 0, 0, 0], ["K", "1f", 0, 0.5, 0.5], ["Na", "1e", 0.5, 0.5, 0], ["In", "1g", 0.5, 0, 0.5], ["Cl", "2m", 0.2661, 0, 0.771], ["Cl", "2n", 0.257, 0.5, 0.231]], "relaxed_in": "r²SCAN+rVV10", "before_relaxation": {"source": "a calculated one from the Alexandria database", "space_group": "P2/m", "cell": {"a": 7.6, "b": 4.422, "c": 7.717, "beta": 109.26}, "sites": [["K", "1a", 0, 0, 0], ["K", "1f", 0, 0.5, 0.5], ["Na", "1e", 0.5, 0.5, 0], ["In", "1g", 0.5, 0, 0.5], ["Cl", "2m", 0.2644, 0, 0.7681], ["Cl", "2n", 0.2576, 0.5, 0.233]]}}, "notes_on_the_results": {"notes": ["Through its 6 Cl, Na shares edges with 2 Na and 4 In. Through its 6 Cl, In shares edges with 4 Na and 2 In. That count leaves out K.", "No moments survive from a start with parallel spins.", "The band gap is indirect, from the zone-boundary point k = (0.5, 0.5, 0) to the zone-boundary point k = (0.5, 0, 0). The least direct gap lies at the zone-boundary point k = (0.5, 0, 0). Here k is in the reciprocal axes of the conventional cell."], "on_the_method": {"known_error": "On compounds with a large volume per atom in our tests, it missed measured formation enthalpies by 0.06 eV per atom and volumes by 1.7% on average. Its competing phases and elements may have used any of our builds. Put on one zero, their energies agreed within 0.13 meV per atom in nine of ten, but about one magnetic run in fifty ended in another state."}}, "run_times": {"relaxation_and_ground_state": ["The learned potential PET-MAD, first guess at the structure, which DFT may not use (8 atoms): 17 s on 4 vCPUs (AMD EPYC).", "r²SCAN+rVV10 single point (8 atoms, 48 k-points, spin-polarised): 15 s on 4 vCPUs (Intel Xeon).", "r²SCAN+rVV10 relaxation, 2 runs (8 atoms): 9 s (48 k-points, 6 steps) and 10 s (168 k-points, 2 steps) on 16 vCPUs (Intel Xeon).", "r²SCAN+rVV10 single point with band energies, 2 runs (8 atoms, 48 k-points): 5 s (bands at 110 k-points) and 8 s (bands at 70 k-points) on 16 vCPUs.", "Together these used 11 vCPU-minutes."]}}